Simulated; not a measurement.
{"formula": "Y3Fe2Al3O12", "space_group": "Ia-3d", "property": "Bader charges", "method": {"name": "r²SCAN+U (U = 2.5 eV on Fe), with Bader's analysis of the density", "program": "our DFT code", "known_error": "In our tests on over 100 crystals, our DFT code's and VASP's mean charges of an element differed by 0.01 e in the median, and by about 0.3 e at most, in perchlorates, where our DFT code's match a calculation with all the electrons."}, "notes": ["A Bader charge is not an oxidation state: in a salt it's usually smaller, and in an alloy it also counts how the atoms share the space.", "Our own script averages the atoms' charges, and gives any maximum of the density on a bond between two like atoms of a non-metal or metalloid to those atoms.", "The remaining notes are on the crystal's structure and ground state.", "In our tests on oxides, the gap in r²SCAN with a U missed measured ones by 0.5 eV on average, and was about as often too wide as too narrow.", "r²SCAN+U can choose the wrong magnetic order, or give one to a crystal that really has none."], "values": {"mean_charges_e": {"Y": 2.27, "Fe": 1.97, "Al": 2.55, "O": -1.53}, "mean_basin_volumes_Å3": {"Y": 11.9, "Fe": 7.5, "Al": 3.6, "O": 13.8}}, "structure": {"cell": {"a": 12.197}, "sites": [["Y", "24c", 0.125, 0, 0.25], ["Fe", "16a", 0, 0, 0], ["Al", "24d", 0.375, 0, 0.25], ["O", "96h", 0.0311, 0.0549, 0.654]], "relaxed_in": "r²SCAN+U (U = 2.5 eV on Fe)", "starting_structure": "a calculated one from the Open Quantum Materials Database"}, "ground_state": {"method": "r²SCAN+U", "program": "our DFT code", "energy_above_hull_meV_per_atom": 5, "magnetic_order": "antiferromagnetic"}, "run_times": {"this_property": ["Our DFT code, r²SCAN+U single point with Bader charges (80 atoms, 4×4×4 k-mesh, spin-polarised): 87 s on 16 vCPUs (AMD EPYC)."]}}